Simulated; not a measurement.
{"formula": "C18H16FNO", "space_group": "P2_1", "property": "electric field gradients and quadrupole couplings", "method": {"name": "r²SCAN+rVV10", "program": "dft", "known_error": "In our tests on 74 crystals, 83 quadrupole couplings of various elements lay typically 10% from the measured ones, and within 25% four times in five, though small ones can be far off."}, "notes": ["The gradients are for atoms at rest. Vzz is the tensor's principal value of largest size. A coupling is the size of eQVzz/h, for the isotope's tabulated quadrupole moment Q (Stone, IAEA, INDC(NDS)-0833, 2021). A site's number counts its element's sites in the structure's order.", "Our tests had no ²H, and no ¹⁴N in a molecule. Where water or a CH₃, NH₃ or NH₄ group turns, a measured coupling is an average, and can be far smaller.", "The remaining notes are on the crystal's structure and ground state.", "In a crystal of molecules, the gap in r²SCAN+rVV10 was typically 35 to 45% narrower than by G₀W₀ in our tests."], "caution": "Some of these results are doubtful; see the notes after them.", "values": {"sites": {"C1": {"Vzz_1e21_V_per_m2": 2.7, "asymmetry": 0.55}, "C2": {"Vzz_1e21_V_per_m2": 2.6, "asymmetry": 0.51}, "C3": {"Vzz_1e21_V_per_m2": 1.27, "asymmetry": 0.72}, "C4": {"Vzz_1e21_V_per_m2": 2.63, "asymmetry": 0.34}, "C5": {"Vzz_1e21_V_per_m2": 3.89, "asymmetry": 0.27}, "C6": {"Vzz_1e21_V_per_m2": 2.87, "asymmetry": 0.25}, "C7": {"Vzz_1e21_V_per_m2": 2.83, "asymmetry": 0.16}, "C8": {"Vzz_1e21_V_per_m2": 2.83, "asymmetry": 0.12}, "C9": {"Vzz_1e21_V_per_m2": 0.79, "asymmetry": 0.8}, "C10": {"Vzz_1e21_V_per_m2": 2.92, "asymmetry": 0.21}, "C11": {"Vzz_1e21_V_per_m2": 3.12, "asymmetry": 0.12}, "C12": {"Vzz_1e21_V_per_m2": -2.26, "asymmetry": 0.26}, "C13": {"Vzz_1e21_V_per_m2": 2.74, "asymmetry": 0.14}, "C14": {"Vzz_1e21_V_per_m2": 2.98, "asymmetry": 0.09}, "C15": {"Vzz_1e21_V_per_m2": -4.39, "asymmetry": 0.88}, "C16": {"Vzz_1e21_V_per_m2": 2.73, "asymmetry": 0.09}, "C17": {"Vzz_1e21_V_per_m2": 2.1, "asymmetry": 0.18}, "C18": {"Vzz_1e21_V_per_m2": 2.07, "asymmetry": 0.13}, "H1": {"Vzz_1e21_V_per_m2": 2.77, "asymmetry": 0.08, "isotope": "2H", "quadrupole_coupling_size_MHz": 0.191, "highest_NQR_line_MHz": 0.148}, "H2": {"Vzz_1e21_V_per_m2": 2.74, "asymmetry": 0.02, "isotope": "2H", "quadrupole_coupling_size_MHz": 0.189, "highest_NQR_line_MHz": 0.143}, "H3": {"Vzz_1e21_V_per_m2": 2.83, "asymmetry": 0.06, "isotope": "2H", "quadrupole_coupling_size_MHz": 0.196, "highest_NQR_line_MHz": 0.15}, "H4": {"Vzz_1e21_V_per_m2": 2.67, "asymmetry": 0.05, "isotope": "2H", "quadrupole_coupling_size_MHz": 0.184, "highest_NQR_line_MHz": 0.14}, "H5": {"Vzz_1e21_V_per_m2": 2.66, "asymmetry": 0.01, "isotope": "2H", "quadrupole_coupling_size_MHz": 0.184, "highest_NQR_line_MHz": 0.138}, "H6": {"Vzz_1e21_V_per_m2": 2.83, "asymmetry": 0.07, "isotope": "2H", "quadrupole_coupling_size_MHz": 0.195, "highest_NQR_line_MHz": 0.15}, "H7": {"Vzz_1e21_V_per_m2": 2.68, "asymmetry": 0.05, "isotope": "2H", "quadrupole_coupling_size_MHz": 0.185, "highest_NQR_line_MHz": 0.141}, "H8": {"Vzz_1e21_V_per_m2": 2.88, "asymmetry": 0.06, "isotope": "2H", "quadrupole_coupling_size_MHz": 0.199, "highest_NQR_line_MHz": 0.153}, "H9": {"Vzz_1e21_V_per_m2": 2.66, "asymmetry": 0.02, "isotope": "2H", "quadrupole_coupling_size_MHz": 0.184, "highest_NQR_line_MHz": 0.139}, "H10": {"Vzz_1e21_V_per_m2": 2.69, "asymmetry": 0.04, "isotope": "2H", "quadrupole_coupling_size_MHz": 0.186, "highest_NQR_line_MHz": 0.141}, "H11": {"Vzz_1e21_V_per_m2": 2.89, "asymmetry": 0.06, "isotope": "2H", "quadrupole_coupling_size_MHz": 0.2, "highest_NQR_line_MHz": 0.153}, "H12": {"Vzz_1e21_V_per_m2": 2.89, "asymmetry": 0.06, "isotope": "2H", "quadrupole_coupling_size_MHz": 0.2, "highest_NQR_line_MHz": 0.153}, "H13": {"Vzz_1e21_V_per_m2": 2.84, "asymmetry": 0.06, "isotope": "2H", "quadrupole_coupling_size_MHz": 0.196, "highest_NQR_line_MHz": 0.15}, "H14": {"Vzz_1e21_V_per_m2": 2.92, "asymmetry": 0.06, "isotope": "2H", "quadrupole_coupling_size_MHz": 0.202, "highest_NQR_line_MHz": 0.154}, "H15": {"Vzz_1e21_V_per_m2": 2.89, "asymmetry": 0.06, "isotope": "2H", "quadrupole_coupling_size_MHz": 0.199, "highest_NQR_line_MHz": 0.152}, "H16": {"Vzz_1e21_V_per_m2": 2.86, "asymmetry": 0.07, "isotope": "2H", "quadrupole_coupling_size_MHz": 0.197, "highest_NQR_line_MHz": 0.152}, "O": {"Vzz_1e21_V_per_m2": -23.1, "asymmetry": 0.87, "isotope": "17O", "quadrupole_coupling_size_MHz": 14.3, "highest_NQR_line_MHz": 3.87}, "N": {"Vzz_1e21_V_per_m2": -13.7, "asymmetry": 0.68, "Vzz_axis": "at 65° to its shortest bond (to C)", "isotope": "14N", "quadrupole_coupling_size_MHz": 6.75, "highest_NQR_line_MHz": 6.21}, "F": {"Vzz_1e21_V_per_m2": 27.4, "asymmetry": 0.16}}}, "structure": {"cell": {"a": 10.098, "b": 5.226, "c": 12.772, "beta": 90.1}, "sites": [["C", "2a", 0.0062, 0, 0.2284], ["C", "2a", 0.0422, 0.0174, 0.1279], ["C", "2a", 0.0622, 0.8536, 0.6468], ["C", "2a", 0.1069, 0.647, 0.7273], ["C", "2a", 0.1237, 0.7623, 0.5443], ["C", "2a", 0.1548, 0.888, 0.0797], ["C", "2a", 0.2087, -0.0142, 0.9868], ["C", "2a", 0.2117, 0.6677, 0.1234], ["C", "2a", 0.2577, 0.8822, 0.5212], ["C", "2a", 0.3183, 0.8709, 0.9409], ["C", "2a", 0.3216, 0.5546, 0.0777], ["C", "2a", 0.3288, 0.5795, 0.6634], ["C", "2a", 0.36, 0.7831, 0.5967], ["C", "2a", 0.3756, 0.6558, 0.9864], ["C", "2a", 0.4191, 0.2723, 0.335], ["C", "2a", 0.4241, 0.4722, 0.7287], ["C", "2a", 0.4477, 0.0685, 0.2697], ["C", "2a", 0.4886, 0.88, 0.5982], ["H", "2a", 0.0139, 0.6444, 0.9231], ["H", "2a", 0.0456, 0.3569, 0.3592], ["H", "2a", 0.0626, 0.8843, 0.2836], ["H", "2a", 0.0557, 0.7786, 0.4783], ["H", "2a", 0.0973, 0.0435, 0.669], ["H", "2a", 0.1644, 0.1543, 0.9513], ["H", "2a", 0.1646, 0.7304, 0.7909], ["H", "2a", 0.169, 0.5831, 0.1931], ["H", "2a", 0.2509, 0.0909, 0.5249], ["H", "2a", 0.2881, 0.8329, 0.4413], ["H", "2a", 0.3594, 0.948, 0.8691], ["H", "2a", 0.3643, 0.3843, 0.1124], ["H", "2a", 0.3714, -0.0143, 0.2204], ["H", "2a", 0.3969, 0.3116, 0.7778], ["H", "2a", 0.4611, 0.566, 0.9509], ["H", "2a", 0.4833, 0.5365, 0.4528], ["O", "2a", 0.1434, 0.4905, 0.5618], ["N", "2a", 0.1969, 0.4759, 0.6661], ["F", "2a", 0.2945, 0.3676, 0.335]], "relaxed_in": "r²SCAN+rVV10", "starting_structure": "a measured one from the Crystallography Open Database"}, "ground_state": {"method": "r²SCAN+rVV10", "program": "dft", "energy_above_hull_meV_per_atom": 263, "magnetic_order": "none"}, "notes_on_the_results": {"notes": ["By Löwdin's projections, N's p orbital along the axis of Vzz holds 1.66 electrons, and the two across it 1.01 each on average. These counts move charge from anions to cations, so they compare only between sites with like neighbours, and to about 0.03 electron. In our tests such counts followed large changes of a gradient, but not always those of about 10%.", "Where the asymmetry is near 1, Vzz's sign and axis say little."]}, "run_times": {"this_property": ["r²SCAN+rVV10 single point with electric field gradients (74 atoms, 60 k-points): 45 s on 16 vCPUs (Intel Xeon).", "r²SCAN+rVV10 single point (74 atoms, 60 k-points): 68 s on 16 vCPUs (Intel Xeon).", "Together these used 30 vCPU-minutes."]}}